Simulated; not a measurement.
{"title": "NH₃ replacing Cl on (*Si)₂(*SiCl)SiCl, on Si(100)-(2×1), with one Cl on each dimer atom", "sort": "exchange of an end group", "process": "chemical etching, by neutral molecules or atoms in a vacuum, with no ions, light or solvent", "equation": "(*Si)₂(*SiCl)SiCl + NH₃(g) → (*Si)₂(*SiCl)Si(NH₂) + HCl(g)", "notation": "A star marks an atom that is bound to the rest of the solid, a dot a dangling bond, and (g) one molecule or atom in the gas.", "surface": "Si(100)-(2×1), with one Cl on each dimer atom.", "molecules": ["NH₃, ammonia"], "series": [{"series": "A molecule breaks one of a surface atom's bonds (the proton's relay: none; the surface: Si(100)-(2×1), with one Cl on each dimer atom; the site: 1; the bond: to Cl; the atom's end groups: Cl; the atom's bonds to the solid: 3)", "what_changes": "the etchant", "here": "NH₃"}, {"series": "A molecule breaks one of a surface atom's bonds (the etchant: NH₃; the proton's relay: none; the atom's end groups: Cl; the atom's bonds to the solid: 3; the kind of bond: an end group's)", "what_changes": "the surface and its site", "here": "Si(100)-(2×1), with one Cl on each dimer atom; site 1; (*Si)₂(*SiCl)SiCl; bond to Cl"}, {"series": "A molecule breaks one of a surface atom's bonds (the etchant: NH₃; the proton's relay: none; the surface: Si(100)-(2×1), with one X on each dimer atom; the site: 1; the bond: to X; the atom's end groups: X; the atom's bonds to the solid: 3)", "what_changes": "the halogen X", "here": "Cl"}], "method": {"slab": "The slab was cut from the bulk crystal, with 7 atomic layers and an H-capped back. The lowest 2 layers and their H are held. For this record DFT relaxed all but the 32 held atoms of the slab's 80 (Si₅₆H₁₆Cl₈), in a periodic cell of 10.87 by 10.87 Å at 90° (1.18 nm²) that is 27.5 Å high. The cell's sides and the held atoms' places were set beforehand, with our DFT code, another plane-wave PAW code.", "dft": "Plane-wave PAW DFT in VASP 6.6.1, with a cutoff of 500 eV, a 2×2 mesh of k-points shifted from Γ by 0.5 and 0.5 of a step, Gaussian smearing of 0.01 eV and a dipole correction. Each gas is one molecule in a box, at the same cutoff. The PAW datasets are VASP's Cl_h, H_GW, N_GW_new and Si, whose projectors are applied in real space on slabs. Structures were converged on r²SCAN+rVV10's own forces, to 0.03 eV/Å unless a doubt says otherwise, by our optimiser, in which a learned potential only chooses the next point. Each energy is then a single point from a fresh start, with its total moment held at a whole number. Where a closed shell on a slab had orbitals that polarise easily, or a narrow gap, a start with opposed moments was tried too, and a triplet if that won, if the gap was narrow or, in r²SCAN+rVV10, if one atom had filled and empty levels close together. A molecule with a small gap was tried at other total moments. Other methods began from r²SCAN+rVV10's moments, and on a slab kept an open shell's total. The lowest state is given, and that search can miss a lower one. The values in HSE06-D3(BJ), rev-vdW-DF2 and RPBE are such single points on r²SCAN+rVV10's structures, and not those methods' own minima or saddles. RPBE has no dispersion term, so can put a state that dispersion binds, as it does a large adsorbed molecule, far too high. Short launches in RPBE start each run, seed its spins, and print the charges of r²SCAN+rVV10's orbitals, which they then hold still. Their energies and forces, of which VASP can warn, aren't used. HSE06's exact exchange is on VASP's coarser grid (PRECFOCK = Fast), which by an estimate puts about 1% of such cases off by 0.02 to 0.05 eV, or over 10% of a small value.", "search": "Paths were searched with the potential PET-MAD (PET-MAD-S 1.6, learned from r²SCAN without spin), with D3(BJ) added. From 1 choice of reacting atoms it relaxed 112 poses with the bonds half made, tried to climb from 18 of them to saddles, and drove the bonds from 10 other starts, and found 15 paths, repeats included. 2 of the lowest paths were then tried in DFT. The record gives one that runs downhill from the gas if there is one, and otherwise the lowest, preferring those without side reactions. Each saddle has a negative curvature in DFT, and was followed down on both sides. A lower path, or another reaction altogether, may exist. Any barrier between the gas and the path's start wasn't searched for in DFT. Beside those counts, a second search from 40 new starts, with another learned potential, offered DFT one further path. The lowest product was also sought by a second search, from new starts.", "clusters": "A value “on a cluster” is the slab's in HSE06-D3(BJ), plus the named method's less HSE06-D3(BJ)'s on H18ClNSi9, which is cut from each structure around the reacting atoms, with H on its 15 cut bonds. A gas is its own cluster. Those runs are PySCF's, all-electron and scalar-relativistic (X2C), with density fitting and no counterpoise correction. The functionals are in x2c-TZVPPall with added diffuse functions, and the VV10 and rVV10 terms are evaluated on densities that were converged without them. Whatever the cluster leaves out, such as most of a molecule's binding by dispersion, stays the hybrid's. As a test of the cut, the change from r²SCAN+rVV10 to HSE06-D3(BJ) in the reaction energy differs by 0.02 eV between cluster and slab, or 4% of that value. In six steps of deposition, ωB97M-V's values on a cluster lay a mean 0.07 eV (6%) from its values on the whole slab in our DFT code, mostly binding more, and 0.19 eV (25%) for one adsorption.", "zero_point_terms": "They are harmonic, from the vibrations of 9 atoms at and around the reacting bonds, with all the others held. DFT's are from central differences of 0.03 Å, which soften the turning of an X–H, so that a free H₂'s or HF's reads up to about 200i cm⁻¹. "}, "known_errors": ["Where 17 saddles from the same search were set against experiments, mostly for small molecules on silicon and metals, r²SCAN+rVV10's energy from the gas was off by 0.38 eV on average (70% of their mean size), and too low in 16. Against seven measured activation energies of eliminations from silanes, halodisilanes and germanes in the gas, r²SCAN+rVV10 with zero-point terms was off by 0.18 eV on average (8%), and missed our mark on the changes between like reactions (0.28 eV off, or about 100% of their mean size). On those molecules ωB97M-V (7%) and CCSD(T) (5%) met our marks. The highest step of one atom's removal didn't predict the measured activation energies of eight whole etches of Si and SiO₂, and missed our mark. Three of those, all by halogens or their atoms, had a stage for which no path to a stable product was found, and the other five were off by 0.8 eV on average (about 80%). These checks, and any counts of repeated searches, are from calculations in our DFT code, another code. The quickest 26 of 28 steps that were searched afresh in both codes had the same sort of outcome, though in one a search found only a part of the path. Their r²SCAN+rVV10 barriers and other energies differed by a mean 0.018 eV (under 2%), and by at most 0.05 eV but for two reaction energies (0.13 and 0.28 eV), whose searches probably found different products. The other 2 weren't compared.", "In a random 44 steps with a whole barrier, a harder search from another seed moved that by a mean 0.04 eV (3%), and lowered no highest saddle by over 0.05 eV, but in two it found only a barrier 0.3 or 0.5 eV (5 or 48%) higher. Of eight with a partial or stray path, it lowered one by 1.05 eV (75% of those barriers' mean). Of 11 with no barrier, it gave a saddle in one. ", "Energies are electronic ones, extrapolated to no smearing, with no zero-point, thermal or entropy terms and no spin–orbit coupling. They hold for this slab and coverage, and the slab's size wasn't varied for this case."], "doubts": ["Some of these results are doubtful; see the notes after them."], "reacting_bonds": {"mechanism_searched": "The reacting Si atom gains NH₂, and the Cl atom from which it parts gains H.", "site_and_mechanism": "directly", "bonds_to_form": ["Si49–N81", "Cl73–H82"], "bonds_to_break": ["N81–H82", "Si49–Cl73"]}, "outcome": "One saddle was found on the path.", "values": [{"quantity": "barrier, for a later part of the step", "definition": "The energy of the saddle less that of the path's start. Each method takes its own largest such value, among the sound states that it calculated, so in RPBE it's from the adsorbed complex to the saddle.", "eV": {"HSE06-D3(BJ)": 0.62, "rev-vdW-DF2": 0.64, "RPBE": 0.5, "ωB97M-V on a cluster": 0.69}, "zero_point_term_to_add_eV": {"r²SCAN+rVV10": -0.14}}, {"quantity": "saddle's energy from the gas, for a later part of the step", "definition": "The energy of the saddle less that of the reactants apart. It's negative where the saddle lies below the gas's level.", "eV": {"r²SCAN+rVV10": 0.38, "HSE06-D3(BJ)": 0.43, "rev-vdW-DF2": 0.39, "RPBE": 0.97, "ωB97M-V on a cluster": 0.52}, "agreement": "The slab's 3 methods with dispersion agree on the sign, and span 0.05 eV, or 13% of r²SCAN+rVV10's value. RPBE, without dispersion, has the same sign as r²SCAN+rVV10.", "zero_point_term_to_add_eV": {"r²SCAN+rVV10": -0.02}}, {"quantity": "reverse barrier, for a part of the step", "definition": "The energy of the saddle less that of the path's end.", "eV": {"r²SCAN+rVV10": 0.19, "HSE06-D3(BJ)": 0.2, "rev-vdW-DF2": 0.18, "RPBE": 0.49, "ωB97M-V on a cluster": 0.26}, "agreement": "The slab's 3 methods with dispersion span 0.02 eV, or 11% of r²SCAN+rVV10's value.", "zero_point_term_to_add_eV": {"r²SCAN+rVV10": 0.01}}, {"quantity": "largest rise", "definition": "Each method's own largest rise from one state to a later one, between the reactants and the products, among the states that it calculated. In r²SCAN+rVV10 it's from the path's start to the products apart.", "eV": {"HSE06-D3(BJ)": 0.62, "rev-vdW-DF2": 0.64, "RPBE": 0.97, "ωB97M-V on a cluster": 0.69}, "zero_point_term_to_add_eV": {"r²SCAN+rVV10": -0.21}}, {"quantity": "adsorption energy"}, {"quantity": "reaction energy", "definition": "The energy of the products apart less that of the reactants apart. It's negative where the step releases energy. The surface after was relaxed from this path's end, and may not be in its lowest form.", "eV": {"r²SCAN+rVV10": 0.39, "HSE06-D3(BJ)": 0.42, "rev-vdW-DF2": 0.39, "RPBE": 0.4, "ωB97M-V on a cluster": 0.38}, "agreement": "The slab's 3 methods with dispersion agree on the sign, and span 0.03 eV, or 8% of r²SCAN+rVV10's value. RPBE, without dispersion, has the same sign as r²SCAN+rVV10.", "zero_point_term_to_add_eV": {"r²SCAN+rVV10": -0.09}}, {"quantity": "reaction energy before anything leaves", "definition": "The energy of the path's end less that of the reactants apart.", "eV": {"r²SCAN+rVV10": 0.19, "HSE06-D3(BJ)": 0.23, "rev-vdW-DF2": 0.21, "RPBE": 0.48, "ωB97M-V on a cluster": 0.25}, "agreement": "The slab's 3 methods with dispersion agree on the sign, and span 0.04 eV, or 21% of r²SCAN+rVV10's value. RPBE, without dispersion, has the same sign as r²SCAN+rVV10.", "zero_point_term_to_add_eV": {"r²SCAN+rVV10": -0.03}}, {"quantity": "desorption energy of what leaves", "definition": "The energy of the products apart less that of the path's end. It includes the surface's relaxation afterwards, and no barrier to it was searched for.", "eV": {"r²SCAN+rVV10": 0.2, "HSE06-D3(BJ)": 0.19, "rev-vdW-DF2": 0.18, "RPBE": -0.08, "ωB97M-V on a cluster": 0.13}, "agreement": "The slab's 3 methods with dispersion agree on the sign, and span 0.02 eV, or 10% of r²SCAN+rVV10's value. RPBE, without dispersion, has the opposite sign to r²SCAN+rVV10.", "zero_point_term_to_add_eV": {"r²SCAN+rVV10": -0.06}}], "notes": ["A separate search over sites and conformers found no product of this equation alone that lies more than 0.05 eV below this path's.", "No rate is given, since the barrier or the vibrations that were calculated don't support one."], "states": {"about": "All of these are r²SCAN+rVV10's, unless a key names another method. An atom's number is its place in the cell, and a bonded neighbour is any atom within about 1.3 times the sum of the covalent radii, which at a saddle can be a mere contact. Energies count from the surface before the step, with any arriving gas far away. An imaginary wavenumber is from DFT's curvature along a direction that the optimiser's model gave, so its size is roughly a lower limit. Stiff vibrations are the harmonic ones above 1300 cm⁻¹, of the atoms around the reacting bonds alone. A slab's gap and edges are those of the whole thin slab at its k-points, surface states and underside included, so they aren't the material's own. Those points omit Γ, so they can overstate even the slab's gap, and serve only to compare states. Where a molecule has no bound empty level, its LUMO is a state of its box. The dipole is the whole cell's, and is positive where its positive end is on top. Bader's charges are left out where their basins were doubtful, and on a slab with covalent bonds between like atoms, where their signs can mislead. Hirshfeld's are on another scale, and are usually several times smaller. ", "in_order": [{"state": "the surface before the step", "is": "a minimum", "lengths_Å": {"Si49–Cl73": 2.06}, "bonded_neighbours_Å": {"Si49": "Cl73 2.06, Si41 2.35, Si48 2.35, Si52 2.42", "Cl73": "Si49 2.06"}, "hirshfeld_charges_e": {"Si49": 0.1, "Cl73": -0.09}, "gap_eV": {"r²SCAN+rVV10": 1.51, "HSE06-D3(BJ)": 1.95}, "band_edges_from_the_vacuum_eV": {"r²SCAN+rVV10": {"highest_filled": -6.21, "lowest_empty": -4.71}, "HSE06-D3(BJ)": {"highest_filled": -6.55, "lowest_empty": -4.6}}, "dipole_e_Å": -0.65}, {"state": "the arriving gas", "is": "a molecule of NH₃", "lengths_Å": {"N81–H82": 1.01}, "stiff_vibrations_per_cm": [1663, 1665, 3449, 3570, 3574], "bonded_neighbours_Å": {"N81": "H83 1.01, H82 1.01, H84 1.01", "H82": "N81 1.01"}, "hirshfeld_charges_e": {"N81": -0.3, "H82": 0.1}, "homo_lumo_gap_eV": {"r²SCAN+rVV10": 6.21, "HSE06-D3(BJ)": 6.75}}, {"state": "the adsorbed complex", "is": "a minimum off the path, the lowest that was found with the gas whole, which may lie at another site", "lengths_Å": {"N81–H82": 1.01, "H82–Cl74": 2.48, "H84–Cl77": 2.58}, "stiff_vibrations_per_cm": [1627, 1651, 3447, 3565, 3580], "bonded_neighbours_Å": {"Cl74": "Si50 2.07", "Cl77": "Si53 2.07", "N81": "H84 1.01, H83 1.01, H82 1.01", "H82": "N81 1.01", "H84": "N81 1.01"}, "hirshfeld_charges_e": {"Cl74": -0.07, "Cl77": -0.07, "N81": -0.28, "H82": 0.07, "H84": 0.07}, "gap_eV": {"r²SCAN+rVV10": 1.52, "HSE06-D3(BJ)": 1.96}, "dipole_e_Å": -0.41}, {"state": "the path's start", "is": "a minimum", "energy_eV": -0.19, "lengths_Å": {"Si49–N81": 1.88, "Cl73–H82": 2.05, "N81–H82": 1.05, "Si49–Cl73": 3.34}, "stiff_vibrations_per_cm": [1328, 1592, 1601, 2924, 3335, 3416], "bonded_neighbours_Å": {"Si49": "N81 1.88, Si41 2.34, Si48 2.34, Si52 2.38", "Cl73": "Si48 2.72", "N81": "H83 1.02, H84 1.03, H82 1.05, Si49 1.88", "H82": "N81 1.05"}, "hirshfeld_charges_e": {"Si49": 0.14, "Cl73": -0.22, "N81": -0.13, "H82": 0.1}, "gap_eV": {"r²SCAN+rVV10": 1.5, "HSE06-D3(BJ)": 1.95}, "dipole_e_Å": -0.27, "other_bonds_since_the_reactants": "Si48–Cl73 formed"}, {"state": "the saddle", "is": "a saddle", "energy_eV": 0.38, "lengths_Å": {"Si49–N81": 1.77, "Cl73–H82": 1.38, "N81–H82": 1.56, "Si49–Cl73": 4.0}, "angles_deg": {"H82–N81–Si49": 115, "Cl73–Si49–N81": 42, "N81–H82–Cl73": 179, "Si49–Cl73–H82": 24}, "stiff_vibrations_per_cm": [1568, 1684, 3425, 3500], "bonded_neighbours_Å": {"Si49": "N81 1.77, Si41 2.35, Si48 2.37, Si52 2.40", "Cl73": "H82 1.38", "N81": "H84 1.02, H83 1.02, Si49 1.77", "H82": "Cl73 1.38"}, "hirshfeld_charges_e": {"Si49": 0.15, "Cl73": -0.21, "N81": -0.23, "H82": 0.04}, "gap_eV": {"r²SCAN+rVV10": 1.52, "HSE06-D3(BJ)": 1.96}, "dipole_e_Å": -0.66}, {"state": "the path's end", "is": "a minimum", "energy_eV": 0.19, "lengths_Å": {"Si49–N81": 1.75, "Cl73–H82": 1.31, "N81–H82": 1.95, "Si49–Cl73": 4.75}, "stiff_vibrations_per_cm": [1566, 2534, 3451, 3534], "bonded_neighbours_Å": {"Si49": "N81 1.75, Si41 2.36, Si48 2.37, Si52 2.42", "Cl73": "H82 1.31", "N81": "H84 1.02, H83 1.02, Si49 1.75", "H82": "Cl73 1.31"}, "hirshfeld_charges_e": {"Si49": 0.15, "N81": -0.27, "H82": 0.06}, "gap_eV": {"r²SCAN+rVV10": 1.5, "HSE06-D3(BJ)": 1.95}, "dipole_e_Å": -0.75}, {"state": "the surface after the step", "is": "a minimum", "lengths_Å": {"Si49–N81": 1.71}, "stiff_vibrations_per_cm": [1554, 3516, 3609], "bonded_neighbours_Å": {"Si49": "N81 1.71, Si41 2.35, Si48 2.35, Si52 2.44", "N81": "H83 1.01, H84 1.01, Si49 1.71"}, "hirshfeld_charges_e": {"Si49": 0.15, "N81": -0.29}, "gap_eV": {"r²SCAN+rVV10": 1.51, "HSE06-D3(BJ)": 1.96}, "band_edges_from_the_vacuum_eV": {"r²SCAN+rVV10": {"highest_filled": -5.94, "lowest_empty": -4.43}, "HSE06-D3(BJ)": {"highest_filled": -6.26, "lowest_empty": -4.3}}, "dipole_e_Å": -0.46}, {"state": "the leaving gas", "is": "a molecule of HCl", "lengths_Å": {"Cl73–H82": 1.28}, "stiff_vibrations_per_cm": [2977], "bonded_neighbours_Å": {"Cl73": "H82 1.28", "H82": "Cl73 1.28"}, "hirshfeld_charges_e": {"Cl73": -0.11, "H82": 0.11}, "homo_lumo_gap_eV": {"r²SCAN+rVV10": 7.8, "HSE06-D3(BJ)": 8.31}}]}, "structures": {"about": "Positions in Å of the reacting groups and the atoms that hold them, with the vacuum along +z. The minima and saddles are r²SCAN+rVV10's. The slab is periodic in its plane, so two bonded atoms may be printed a cell apart.", "the path's start": "Si41 4.16 6.74 13.64; Si48 1.36 4.06 13.88; Si49 3.32 4.91 14.82; Si52 4.98 3.19 14.86; Cl73 0.22 5.51 15.87; N81 3.09 5.36 16.63; H82 2.07 5.55 16.74; H83 3.38 4.59 17.25; H84 3.63 6.19 16.89", "the saddle": "Si41 4.14 6.72 13.68; Si48 1.42 4.02 13.84; Si49 3.30 4.93 14.96; Si52 4.96 3.20 14.88; Cl73 0.35 5.45 17.62; N81 3.13 5.37 16.67; H82 1.65 5.43 17.17; H83 3.54 4.69 17.30; H84 3.51 6.28 16.91", "the path's end": "Si41 4.13 6.71 13.71; Si48 1.44 4.02 13.75; Si49 3.23 4.95 14.99; Si52 4.92 3.23 14.91; Cl73 0.78 5.46 19.02; N81 2.93 5.36 16.66; H82 1.40 5.38 17.88; H83 3.36 4.72 17.32; H84 3.19 6.30 16.93"}, "notes_on_the_results": {"doubts": ["At the path's start Si49–Cl73 parted already. No saddle was located for that, and one may lie higher."]}, "run_times": ["search for the step's paths with the learned potential PET-MAD and D3(BJ) (84 atoms): 3,750 s on 16 vCPUs (AMD EPYC).", "starts for a second search with the learned potential PET-MAD and D3(BJ) (84 atoms): 323 s on 8 vCPUs (AMD EPYC).", "searches for saddles and their ends with a learned potential, and not DFT (84 atoms): 66 s on one shared H100.", "single points on a second search's paths with the learned potential PET-MAD and D3(BJ) (84 atoms): 29 s on 4 vCPUs (AMD EPYC).", "search for the lowest product with the learned potential PET-MAD and D3(BJ) (84 atoms): 245 s on 16 vCPUs (AMD EPYC).", "first guesses at the step's saddles with the learned potential PET-MAD and D3(BJ) (84 atoms): 371 s on 16 vCPUs (AMD EPYC).", "relaxations with a learned potential, and not DFT (82 atoms): 20 s on one shared H100.", "checks of the proposed structures with the learned potential PET-MAD and D3(BJ) (84 atoms): 14 s on 8 vCPUs (Intel Xeon).", "single points of a molecule or a capped cluster in HSE06-D3(BJ), ωB97M-V, r²SCAN+rVV10, in a triple-zeta basis, in PySCF, 6 runs (25 to 29 atoms): 224 to 327 s each on 16 vCPUs (AMD EPYC).", "single points of a molecule or a capped cluster in HSE06-D3(BJ), ωB97M-V, r²SCAN+rVV10, in a triple-zeta basis, in PySCF, 2 runs (2 to 4 atoms): 10 to 16 s each on 8 vCPUs (AMD EPYC)."]}